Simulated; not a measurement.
{"formula": "AgCu2Se2", "space_group": "P-3m1", "property": "electric field gradients and quadrupole couplings", "method": {"name": "r²SCAN+rVV10", "program": "dft", "known_error": "In our tests on 74 crystals, 83 quadrupole couplings of various elements lay typically 10% from the measured ones, and within 25% four times in five, though small ones can be far off."}, "notes": ["The gradients are for atoms at rest. Vzz is the tensor's principal value of largest size. A coupling is the size of eQVzz/h, for the isotope's tabulated quadrupole moment Q (Stone, IAEA, INDC(NDS)-0833, 2021)."], "caution": "Some of these results are doubtful; see the notes after them.", "values": {"sites": {"Ag": {"Vzz_1e21_V_per_m2": -2.1, "asymmetry": 0.05}, "Cu": {"Vzz_1e21_V_per_m2": 1.96, "asymmetry": 0.02, "Vzz_axis": "along c", "isotope": "63Cu", "quadrupole_coupling_size_MHz": 10.4, "highest_NQR_line_MHz": 5.21}, "Se": {"Vzz_1e21_V_per_m2": -8.9, "asymmetry": 0.01}}}, "structure": {"cell": {"a": 3.941, "c": 7.26}, "sites": [["Ag", "1a", 0, 0, 0], ["Cu", "2d", "1/3", "2/3", 0.2115], ["Se", "2d", "1/3", "2/3", 0.7179]], "relaxed_in": "r²SCAN+rVV10", "starting_structure": "a calculated one from the Alexandria database"}, "ground_state": {"method": "r²SCAN+rVV10", "program": "dft", "energy_above_hull_meV_per_atom": 102, "magnetic_order": "none"}, "notes_on_the_results": {"notes": ["By Löwdin's projections, Cu's d orbitals hold 9.70 electrons, and dxy + dx²−y² − (dxz + dyz)/2 − dz² is −0.13, with z along the axis of Vzz. These counts move charge from anions to cations, so they compare only between sites with like neighbours, and to about 0.03 electron. A positive imbalance makes Vzz more positive, but uneven p orbitals, which aren't counted, often outweigh it.", "At Ag and Se, a coarser mesh of k-points may change the gradient by up to a quarter, or by 0.04 × 10²¹ V/m² where it is small.", "The remaining notes are on the crystal's structure and ground state.", "The crystal's relaxation began in space group C2/m with 5 atoms in the primitive cell, and ended within 0.03 Å of the higher symmetry of space group P-3m1.", "Started from a learned potential's guess instead, DFT relaxes the crystal into another form, with space group P-3m1 and 17.94 Å³ per atom, which is 70 meV per atom lower, and which the energy above the hull doesn't count."]}, "run_times": {"this_property": ["r²SCAN+rVV10 single point with electric field gradients, 2 runs (5 atoms): 15 s (2,016 k-points) and 25 s (4,032 k-points) on 16 vCPUs (AMD EPYC).", "r²SCAN+rVV10 single point (5 atoms, 960 k-points): 12 s on 16 vCPUs (AMD EPYC).", "Together these used 14 vCPU-minutes."]}}